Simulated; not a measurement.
{"formula": "SrMnRhGe2", "space_group": "I-4m2", "property": "magnetic ground state among collinear orders", "method": {"name": "r²SCAN", "program": "dft", "known_error": "On metals of V to Ni other than oxides and halides in our tests, it told rightly whether a magnet has a net moment or is an antiferromagnet in 82 of 96, made strong magnets' net moments 14% too large on average, and gave moments to 13 of 22 that have no magnetic order. Its competing phases and elements may have used any of our builds. Put on one zero, their energies agreed within 0.13 meV per atom in nine of ten, but about one magnetic run in fifty ended in another state."}, "notes": ["The moments are spins alone, and a site's is that within a sphere whose radius is about 0.4 of its atom's shortest bond.", "Plain r²SCAN's moments in the antiferromagnetic metals that we tested were about right where the measured ones are large, but 1 to 2 μB too high where those are about 2 μB or less. Plain r²SCAN also gives moments, small or large, to many metals that have no magnetic order."], "caution": "Some of these results are doubtful; see the notes after them.", "structure": {"cell": {"a": 4.173, "c": 11.057}, "sites": [["Sr", "2a", 0, 0, 0], ["Mn", "2c", 0, 0.5, 0.25], ["Rh", "2d", 0, 0.5, 0.75], ["Ge", "4e", 0, 0, 0.374]], "relaxed_in": "r²SCAN", "starting_structure": "a calculated one from the Alexandria database"}, "values": {"magnetic_order": "antiferromagnetic", "kind_of_order_is_decided_in_this_method": true, "net_moment_μB_per_formula_unit": 0.0, "site_moments_μB": {"Sr": [0.03, -0.03], "Mn": [3.49, -3.49], "Rh": [0.17, -0.17, 0.0], "Ge": [0.1, -0.1, 0.0]}, "list_of_orders": [{"order": "the ground state's order (spins opposed in 1/4 of the Mn–Mn pairs at 4.19 Å and 1/4 at 6.25 Å)", "energy_meV_per_magnetic_atom": -16.1}, {"order": "spins opposed in half of the Mn–Mn pairs at 4.19 Å and half at 6.25 Å", "energy_meV_per_magnetic_atom": -4.5}, {"order": "parallel spins", "energy_meV_per_magnetic_atom": 0}, {"order": "spins opposed in none of the Mn–Mn pairs at 4.19 Å and all at 6.25 Å", "energy_meV_per_magnetic_atom": 10.9}, {"order": "spins opposed in all of the Mn–Mn pairs at 4.19 Å and half at 6.25 Å", "energy_meV_per_magnetic_atom": 211}]}, "ground_state": {"method": "r²SCAN", "program": "dft", "energy_above_hull_meV_per_atom": 53}, "notes_on_the_results": {"notes": ["By their coarse meshes of k-points, the list's energies can be several meV off.", "Spins are opposed in 1/4 of the Mn–Mn pairs at 4.17 Å and in half at 5.90 Å. The spins form (101) layers 3.9 Å apart, two up and two down.", "This is the lowest state found from six collinear starts. The list's distances and energies, per Mn, are from rougher runs with fewer k-points, on the structure relaxed from parallel spins. With the two compared states relaxed and with the full k-points, this state lies 19.1 meV per Mn below parallel spins. The list leaves out further states, from +50 up.", "In its magnetic order, a distortion shifts atoms by up to 0.03 Å, which is averaged out in the structure that is given."]}}